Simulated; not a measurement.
{"formula": "CaInGa", "space_group": "P6_3mc", "property": "optical response and colour of a metal", "method": {"name": "r²SCAN", "program": "dft", "known_error": "In our tests on 21 metals, its reflectance near 633 nm missed the measured one by 4 percentage points in the median, but by 19 to 28 in copper, TiN and AuAl₂, and in an earlier test by 38 in VN."}, "notes": ["The spectrum is that of independent particles, without local fields or spin–orbit coupling. The free electrons' damping isn't calculated, but taken as 0.1 eV. The transitions between bands are smeared by 0.1 eV, and their lifetimes, which would smooth peaks and dips, are left out.", "A reflectance is a flat surface's at normal incidence, and the colour is that of its mirror reflection in daylight. They and ε are means over polarisations. The film is free-standing and has that mean ε, and the sunlight is AM1.5G. The sphere is far smaller than the wavelength, and a value for a range is a mean over photon energy.", "The lowest plasmon is taken as the first energy at which ε₁ rises through zero with an ε₂ under 2, or under 5 if that zero is sharp. The strongest peak of energy loss can lie far higher. Over 8 eV ε₁ often grazes zero, so the plasmon can be many eV wide, and another zero could have counted. Its energy hasn't been tested against measurement."], "values": {"unscreened_plasma_energy_of_free_electrons_eV": 1.84, "least_unscreened_plasma_energy_over_polarisations_eV": 1.33, "polarisation_of_plasmon_and_onset": "across c", "lowest_plasmon_eV": 12.26, "interband_onset_eV": null, "reflectance_percent": {"450 nm": 64, "550 nm": 70, "633 nm": 68, "650 nm": 66}, "permittivity_at_633_nm": {"ε1": 15, "ε2": 64}, "interband_ε2": {"0.5 eV": 6.0, "0.75 eV": 5.5, "1 eV": 5.8, "1.25 eV": 19, "1.5 eV": 25, "2 eV": 63, "3 eV": 16, "5 eV": 4.2}, "colour_CIELAB": {"L*": 87, "a*": -2, "b*": 4, "C*": 5}, "sunlight_absorbed_by_an_opaque_piece_percent": 41, "daylight_through_a_10_nm_film_percent": 9, "width_of_hyperbolic_range_eV": 0.0, "absorption_of_a_small_sphere_in_water_um2_per_um3": {"400 to 700 nm": 9.3, "700 to 1350 nm": 1.4}, "mean_interband_ε2_from_800_to_2500_nm": 12}, "structure": {"cell": {"a": 4.68, "c": 7.582}, "sites": [["Ca", "2a", 0, 0, 0], ["In", "2b", "1/3", "2/3", 0.216], ["Ga", "2b", "1/3", "2/3", 0.8133]], "relaxed_in": "r²SCAN", "starting_structure": "a calculated one from the Open Quantum Materials Database"}, "ground_state": {"method": "r²SCAN", "program": "dft", "energy_above_hull_meV_per_atom": 18, "magnetic_order": "none"}, "notes_on_the_results": {"notes": ["The free electrons' plasma energy is 1.84 eV (2.1 across c and 1.3 along c). The plasmon is given for light polarised across c, where the crystal conducts best. That polarisation's ε₁ first rises through zero at 0.35 eV, but with an ε₂ of 12 that is too damped to count as a plasmon. The lowest zero that is sharp, or has little loss, is the plasmon at 12.26 eV.", "Up to 8 eV, the mean ε₂ of the transitions between bands has local peaks of 6.9 at 0.6 eV and 64 at 2.0 eV. For light polarised across c, the ε₂ of the transitions between bands is already over 1 at 0.3 eV, the lowest energy that is looked at, so no onset is given. A clear window, in which it stays under 1 just above the plasmon, is looked for only where the plasmon lies under 5 eV.", "At 633 nm, by axis, ε is 27 + 54i across c and −9.1 + 85i along c. Depending on the polarisation, it reflects 64% across c and 75% along c, a contrast of 11 points.", "The absorption of a small sphere of it in water has no strong, clear peak between 0.5 and 5 eV, but rises to 97 μm² per μm³ by 5 eV. The sphere's plasmon needs ε₁ near −3.5 and a small ε₂.", "From 1.94 eV to 2.12 eV, ε₁ is negative for one polarisation and positive for another, and that is the widest of several such stretches. But to count as hyperbolic it has to be larger in size than ε₂ in both, and no such range is 0.05 eV wide. Within that stretch it comes nearest at 2.01 eV, where ε is 18 + 57i across c and −23 + 73i along c."]}, "run_times": {"this_property": ["r²SCAN single point with independent-particle optics (6 atoms, 486 k-points, 88 bands, k·p interpolation between the k-points): 69 s on 4 vCPUs (AMD EPYC)."]}}